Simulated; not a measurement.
{"formula": "Hf2CoB2", "space_group": "Cmmm", "property": "magnetocrystalline anisotropy and orbital moments", "method": {"name": "r²SCAN with spin–orbit coupling, in the projected form, by second variation, summed by tetrahedra", "program": "dft", "known_error": "On 20 ferromagnetic metals in our tests, given their measured structures and orders, it had the measured easy direction for 16 and the anisotropy constant within a factor of two for 10, but another order can reverse its sign. r²SCAN has no unique form for spins that can tilt. On 60 random magnets with small cells, in the DFT code but with smearing, older PAW data and coarser k-meshes, the spin–orbit part in its multicollinear form, which we trust less, differed from the projected form's by a median of 21%, and had the other sign for 6. In the projected form, second variation came within 10% of self-consistent runs for 56 of the 58 of those that had both."}, "notes": ["The anisotropy is for 0 K, and includes the dipolar energy. We haven't tested the orbital moments against measurements.", "The remaining notes are on the crystal's structure and ground state.", "r²SCAN puts the magnetic metals Cr, Fe and Co too low in energy beside many of their compounds, so one that has been made can seem unstable, most of all where that element is among its competing phases.", "r²SCAN can give a metal moments that are too large, or that the real one lacks, and can choose the wrong order."], "caution": "Some of these results are doubtful; see the notes after them.", "values": {"anisotropy_constant_MJ_per_m3": 0.066, "anisotropy_energy_meV_per_magnetic_atom": 0.026, "easy_axis": "a", "hard_axis": "c", "direction_is_clear_of_the_k_point_error": false, "spin_magnetisation_T": 0.23, "orbital_moments_μB": {"spins along a": {"Hf": -0.006, "Co": 0.083}, "spins along b": {"Hf": 0.004, "Co": 0.074}}}, "structure": {"cell": {"a": 3.143, "b": 11.67, "c": 3.389}, "sites": [["Hf", "4i", 0, 0.1335, 0], ["Co", "2c", 0.5, 0, 0.5], ["B", "4j", 0, 0.2885, 0.5]], "relaxed_in": "r²SCAN", "starting_structure": "a calculated one from the Open Quantum Materials Database"}, "ground_state": {"method": "r²SCAN", "program": "dft", "energy_above_hull_meV_per_atom": 57, "magnetic_order": "ferromagnetic", "kind_of_order_is_decided_in_this_method": false}, "notes_on_the_results": {"notes": ["Spin–orbit coupling is added to the collinear state by second variation. In r²SCAN the spin moments within atomic spheres are Hf −0.03, Co 1.51 μB.", "The easiest direction comes out as a. Spins along b cost 0.0257 meV per magnetic atom more, and along c, the hardest, 0.2935. The barrier between the first two is K = 0.066 MJ/m³, to within about 0.047 from the k-points and how they are summed. K is too near its error, so which direction is easier isn't settled.", "In meV per magnetic atom, the energy along b less that along a is made of −0.0021 from spin–orbit coupling in second variation with smearing, +0.0188 from removing the smearing and +0.0091 from the dipolar fields between the atoms (without a sample's shape). Half the change in each element's spin–orbit energy is Hf −0.0952, Co +0.0767, B +0.0002. That splits what two elements cause together equally between them, and would add up to the first part if second order were exact. The shares leave out what removing the smearing adds, so they are at best a rough guide to which element causes the anisotropy.", "Orbital moments are means over a site's atoms, projected on orthogonalised (Löwdin) atomic orbitals, in second variation, and positive where parallel to the atom's spin.", "The anisotropy field 2|K|/M would be 0.72 T and the hardness 1.25, but no field, magnetic hardness or energy product is given as a value, since K's sign isn't settled.", "The elements' parts nearly cancel, so second variation may be far off a self-consistent result.", "The dipolar part is summed over the spin density of the run without spin–orbit coupling. It leaves out each atom's field on itself, taking an atom to be all the points that lie nearest to it. With touching spheres as the atoms, it would be +0.0071 meV per magnetic atom, in place of +0.0091.", "In its projected form, r²SCAN sees the spin density only along the direction that is being tested, so a tilt of the spins away from that direction has no exchange field.", "The finest k-mesh has 4,608 points. The directions' energies are summed on it by tetrahedra, which have no smearing but converge more slowly with the k-mesh. The density, the spin and orbital moments and the elements' shares have a Gaussian smearing of 0.1 eV. The PAW data and the cutoff, of 561 eV, are the defaults of the DFT code.", "The remaining notes are on the crystal's structure and ground state.", "The magnetic order is undecided, since the lowest states are too close to rank with confidence."]}, "run_times": {"this_property": ["r²SCAN single point (5 atoms, 576 k-points, spin-polarised): 22 s on 4 vCPUs (Intel Xeon).", "NumPy and SciPy, dipolar sum over the spin density: 3 s on 4 vCPUs (Intel Xeon).", "r²SCAN single point with force-theorem magnetic anisotropy, continued from the converged state (5 atoms, 576 k-points, 4,608-point k-mesh for the non-self-consistent bands, spin-polarised): 3.4 min on 4 vCPUs (Intel Xeon).", "Together these used 15 vCPU-minutes."]}}